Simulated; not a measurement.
{"formula": "CsCrH3", "space_group": "P6_3/mmc", "property": "relaxed structure and formation energy", "method": {"name": "r²SCAN", "program": "dft", "known_error": "On magnetic metals in our tests, it missed measured formation enthalpies by 0.08 eV per atom and volumes by 2% on average. Its competing phases and elements may have used any of our builds. Put on one zero, their energies agreed within 0.13 meV per atom in nine of ten, but about one magnetic run in fifty ended in another state."}, "notes": ["A learned potential took the relaxation's first steps, and DFT finished it. No distortion of lower symmetry was looked for, except any that an order of spins or orbitals brings, so the crystal may be unstable against one.", "The hull is built from a list of measured and predicted phases of these elements, in the same method. Most of those were relaxed by a learned potential and then loosely by DFT, which in a few left the potential's cell as it was.", "In our tests the cohesive energies of 22 transition metals missed by 0.4 eV per atom on average, and a compound carries its elements' errors in proportion.", "The formation energy leaves out zero-point energy, which matters with so much hydrogen.", "The formation energy is relative to bcc Cs, antiferromagnetic bcc Cr and H₂ molecules.", "Our list of phases has no other structure of this formula, so none was compared.", "A non-collinear magnetic order, of which none was calculated, may be lower.", "r²SCAN can give a metal moments that are too large, or that the real one lacks, and can choose the wrong order.", "r²SCAN puts the magnetic metals Cr, Fe and Co too low in energy beside many of their compounds, so this crystal's energy above the hull may be too high."], "caution": "Some of these results are doubtful; see the notes after them.", "values": {"formation_energy_eV_per_atom": -0.172, "energy_above_hull_meV_per_atom": 18, "cohesive_energy_eV_per_atom": 2.41, "band_gap_eV": 0.0, "states_at_fermi_level_per_eV_per_atom": 0.07, "unenhanced_sommerfeld_coefficient_mJ_per_K2_per_mol_of_atoms": 0.17, "density_g_per_cm3": 3.39, "volume_Å3_per_atom": 18.4, "magnetic_order": "antiferromagnetic", "kind_of_order_is_decided_in_this_method": false, "net_moment_μB_per_formula_unit": 0.0, "dimensions_of_bonding": 3, "is_polar": false, "nearest_neighbours_Å": {"Cr–H": 1.88, "Cs–H": 3.2}, "neighbours": {"Cs": "12 H (6 at 3.20 and 6 at 3.53 Å) [distorted CsH₁₂ anticuboctahedron]", "Cr": "6 H at 1.88 Å and 2 Cr at 2.65 Å (Cr–Cr–Cr 180°) [CrH₆ octahedron, angles 76 to 104°]", "H": "2 Cr at 1.88 Å (90° apart) and 4 Cs (2 at 3.20 and 2 at 3.53 Å)"}, "shortest_distances_of_other_pairs_Å": {"Cs–Cr": 3.89}, "lowest_mixture_of_other_formulas": [{"formula": "Cs3CrH6", "space_group": "Fm-3m", "share_of_atoms": 0.667, "formation_energy_eV_per_atom": -0.284, "structure_is_from": "Alexandria"}, {"formula": "CrH2", "space_group": "I4/mmm", "share_of_atoms": 0.3, "formation_energy_eV_per_atom": -0.004, "structure_is_from": "the Materials Project"}, {"formula": "Cr", "share_of_atoms": 0.033}], "energy_above_that_mixture_meV_per_atom": 18}, "structure": {"cell": {"a": 6.326, "c": 5.309}, "sites": [["Cs", "2c", "1/3", "2/3", 0.25], ["Cr", "2a", 0, 0, 0], ["H", "6h", 0.8787, 0.7574, 0.25]], "relaxed_in": "r²SCAN", "before_relaxation": {"source": "a calculated one, made by putting other elements into a structure from the Materials Project or the Crystallography Open Database and relaxing it with the learned potential PET-OMat", "space_group": "P6_3/mmc", "cell": {"a": 6.419, "c": 4.799}, "sites": [["Cs", "2c", "1/3", "2/3", 0.25], ["Cr", "2a", 0, 0, 0], ["H", "6h", 0.8789, 0.7578, 0.25]]}}, "notes_on_the_results": {"notes": ["The states at the Fermi level are averaged over about 0.1 eV. Its bands overlap so little that this average may be what gives it most of them, so they and the Sommerfeld coefficient are only rough.", "Through its 6 H, Cr shares faces with 2 Cr. That count leaves out Cs.", "The magnetic order is undecided, since the lowest states are too close to rank with confidence.", "Any gap is under 0.05 eV, as the valence and conduction bands touch or nearly do.", "Its bands, in r²SCAN, touch or overlap only slightly, and that functional can close a real gap."]}, "run_times": {"relaxation_and_ground_state": ["r²SCAN single point, 9 runs (10 atoms): from 5 s (80 k-points, spin-polarised) to 30 s (324 k-points, spin-polarised, light settings) on 4 vCPUs (Intel Xeon), summing to 2.8 min.", "r²SCAN single point, 15 runs (spin-polarised): from 4 s (20 atoms, 180 k-points, light settings) to 20 s (20 atoms, 288 k-points) on 16 vCPUs, summing to 2.2 min.", "r²SCAN relaxation, 13 runs (spin-polarised): from 7 s (10 atoms, 243 k-points, 2 steps) to 24 s (20 atoms, 120 k-points, 6 steps) on 16 vCPUs, summing to 3.0 min.", "r²SCAN single point, 3 runs (20 atoms, spin-polarised, light settings): from 18 s (162 k-points) to 25 s (144 k-points) on 16 vCPUs (AMD EPYC), summing to 67 s.", "r²SCAN single point (10 atoms, 288 k-points, spin-polarised, light settings): 18 s on 4 vCPUs (AMD EPYC).", "r²SCAN single point with band energies, 4 runs (20 atoms, 252 k-points, spin-polarised): from 13 s (bands at 14 k-points) to 29 s (bands at 42 k-points) on 16 vCPUs, summing to 77 s.", "Together these used 2.2 vCPU-hours."]}}